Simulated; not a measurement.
{"fragment": "H", "formula": "H", "covered_by": "Ni*, 21 in the cell, or 22.4 a nm²", "face": "NiAl(110)", "about": "Part of a network of reactions for the thermal atomic layer deposition of NiAl on itself. The slab was cut from the crystal at rev-vdW-DF2's lattice (a = 2.881 Å), and is 6.2 Å thick, with its lowest 50% of atoms held and Al and Ni outermost. In rev-vdW-DF2 it had the lowest surface energy of 8 endings of 5 low-index faces that aren't polar, each in its smallest cell, at chemical potentials midway between those of the film's equilibria with its two neighbouring solids. In rev-vdW-DF2's tests of this slab with Cl, CO and an adatom, a finer k-mesh than the energies' moved an energy of adsorption by up to 0.02 eV (1.2%), a wider cell (where the site was the same) by 0.01 eV (1.1%), and more held layers by 0.04 eV (2.9%), where the percentages are of those energies' mean size.", "method": "Plane-wave PAW DFT in our DFT code. rev-vdW-DF2 made the structures and vibrations, from starts that learned potentials proposed, and r²SCAN+rVV10, optB88-vdW and RPBE are single points on those structures. optB88-vdW is close kin to rev-vdW-DF2, so their agreement shows little. RPBE has no dispersion, so it binds large fragments too weakly, to the slab and to each other. A star marks what is adsorbed. Energies are electronic, with no zero-point energy unless they say so. PET-MAD ran with D3 dispersion. The slab is Al32Ni32, with its lowest 32 atoms held, in a cell of 0.94 nm² by 22.5 Å, with a dipole correction. Its k-mesh is 2×2 shifted for structures and 3×3 for energies, which are extrapolated from a Gaussian smearing of 0.2 eV. Each energy had a search for lower electronic states. rev-vdW-DF2's also tested for a magnet, and the other methods have spin only where it found one. But r²SCAN+rVV10, which favours magnets, was tried with spin on this layer in any case. In a bond or a structure the slab's atoms are marked (s) and the layer's (l), and z is from the slab's highest atom under the layer alone. Atoms count as bonded within 1.22 times the sum of their covalent radii plus 0.1 Å, and hollows of different stacking aren't told apart. Wavenumbers are with the slab held still, so by the reduced mass the stretch of a bond to one of its atoms is too low, by up to about half where that atom is much the lighter. The layer is held still too, so the stretch of a heavy atom's bond to one of its light atoms can be several times too low. The layer serves as the surface. Its atoms stay near their places in the lowest arrangement found in which all touch the slab, and none of the slab's moves by over about 1.8 Å. Each energy is taken against that layer alone. Whatever the equation names is added to the whole layer. Whether such a layer would form, or last at a process's temperature, isn't tested here.", "the_layer_alone_in_rev-vdW-DF2": {"copies_by_their_bonds": {"Ni to 1 Al and 1 Ni": 8, "Ni to 2 Al and 1 Ni": 6, "Ni to 1 Al": 4, "Ni to 2 Al and 2 Ni": 2, "Ni to 1 Ni": 1}, "contacts_of_bonding_length_between_copies": {"Ni–Ni": 63}}, "known_errors": ["Against 9 binding energies of H, O and small molecules on Ru, Rh and Ir, derived from measurements, the mean absolute error was 0.33 eV (29% of the mean size) in rev-vdW-DF2, 0.49 (43%) in r²SCAN+rVV10, 0.33 (29%) in optB88-vdW and 0.29 (25%) in RPBE. In rev-vdW-DF2, all of them were too strong. RPBE's error is mostly that of NH₃ and two alkanes, which it binds too weakly or not at all. In rev-vdW-DF2, 7 differences between them of over 0.2 eV (0.61 on average) were 25% off, and 100% had the right sign. So rev-vdW-DF2 missed our pass mark (0.2 eV and 25%, with differences under 50% off and 85% right in sign). Trends between faces are barely tested. No measured case had a halogen, a precursor or a large ligand, or was on Mo or a compound.", "That check is of clean faces. Among spectators only two values were checked, water's binding among O on Ru and CO's barrier to burning among O on Rh (with 0.44 of a layer, against the measured 0.5), and the mean absolute error was 0.18 eV (20% of the mean size) in rev-vdW-DF2, 0.33 (37%) in r²SCAN+rVV10, 0.18 (21%) in optB88-vdW and 0.27 (30%) in RPBE. These are too few for a pass.", "A lower arrangement may exist. A fragment that is no step's reactant has seldom had such a start.", "Of 161 random states and tops on covered faces, a search twice as long from another seed found one lower by over 0.1 eV for 29 (18%), by 1.12 eV at most, and only a higher one for 25. It found one for 1 of the 2 that had none.", "In 14 random cases with no spin in the narrower cells, VASP's r²SCAN+rVV10 gave the saddles' heights over their two ends within 0.008 eV of this program's on average (1.0% of their mean size), and 0.04 eV at worst."], "search": "The learned potential PET-MAD relaxed 32 starts. Another learned potential relaxed the lowest again, with more starts. DFT relaxed 4 of the proposed structures.", "reaction": "0.5 H2(g) → H*", "its_energy_eV": {"covered": {"rev-vdW-DF2": -0.6, "r²SCAN+rVV10": -0.68, "optB88-vdW": -0.54, "RPBE": -0.46, "range": "0.22 eV, 39% of their mean size (0.14 eV without RPBE)", "signs": "agree"}, "clean": {"rev-vdW-DF2": -0.31, "r²SCAN+rVV10": -0.45, "optB88-vdW": -0.25, "RPBE": -0.18}}, "rise_from_the_clean_face_eV": {"rev-vdW-DF2": -0.29, "r²SCAN+rVV10": -0.23, "optB88-vdW": -0.29, "RPBE": -0.29, "range": "0.06 eV, 22% of their mean size (0.06 eV without RPBE)", "signs": "agree"}, "in_rev-vdW-DF2": {"bonded": "H to 3 Ni", "bonded_on_the_clean_face": "H to 1 Al and 2 Ni", "bonds_to_the_slab_Å": {"H1–Ni(l)": [1.69, 1.7, 1.73]}, "bader_charge_e": -0.22, "work_function_eV": {"the_layer_alone": 5.3, "with_it": 5.27}, "wavenumbers_cm-1": "706 821 1271", "moment_of_the_cell_μB": {"the_layer_alone": 1.29, "with_it": 0}, "structure_Å": "H1 0.00 0.00 3.10; Ni(l) -0.91 -1.29 2.38; Ni(l) 1.17 -0.31 1.91; Ni(l) -0.70 1.02 1.95"}, "doubts": ["Some of these results are doubtful; see the notes after them."], "notes_on_the_results": {"doubts": ["H* has a moment in r²SCAN+rVV10 that differs from rev-vdW-DF2's by over 2 μB, so that energy may include the slab's own magnetism.", "The layer alone has a moment in r²SCAN+rVV10 and RPBE that differs from rev-vdW-DF2's by over 2 μB, so that energy may include the slab's own magnetism.", "The layer alone had the program's warning on its electronic state: unconfirmed state."]}, "run_times": ["a search for a fragment's layers with the learned potential PET-MAD (86 atoms): 1,406 s on 16 vCPUs (AMD EPYC).", "anneals by molecular dynamics, and relaxations with a learned potential, and not DFT (85 atoms): 86 s on one shared H100.", "relaxations with a learned potential, and not DFT, 2 runs (85 to 86 atoms): 1 to 5 s each on one shared H100.", "rev-vdW-DF2 relaxation of a slab in our DFT code, 8 runs (85 to 86 atoms): 131 to 207 s each on 16 vCPUs (AMD EPYC).", "rev-vdW-DF2 single point on a slab in our DFT code, with a search for lower electronic states, 3 runs (85 to 86 atoms): 168 to 461 s each on 16 vCPUs (AMD EPYC).", "a search for a fragment's poses with the learned potential PET-MAD (86 atoms): 66 s on 16 vCPUs (AMD EPYC).", "r²SCAN+rVV10 single point on a slab in our DFT code, with a search for lower electronic states, 3 runs (85 to 86 atoms): 161 to 1,165 s each on 16 vCPUs (AMD EPYC).", "optB88-vdW single point on a slab in our DFT code, with a search for lower electronic states, 2 runs (85 to 86 atoms): 37 to 491 s each on 16 vCPUs (AMD EPYC).", "RPBE single point on a slab in our DFT code, with a search for lower electronic states, 2 runs (85 to 86 atoms): 29 to 188 s each on 16 vCPUs (AMD EPYC).", "rev-vdW-DF2 force constants of an adsorbate by finite differences in our DFT code (86 atoms): 213 s on 16 vCPUs (AMD EPYC)."]}